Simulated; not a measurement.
{"series": "Ions by the loss of CO from IrF(CO)ₙ, in the gas", "what_changes": "the number of CO ligands, n", "about": "These values are gathered from the members' own records, and the series may have further members that aren't given here. A pair of members is compared in the methods that have both. The methods disagree on it if two put it in opposite orders, each by more than any stated margin, and it's otherwise too close to tell if one is within that margin. Signs are counted likewise. A percentage is null where the mean size is within the margin. Agreement between methods doesn't show that they're right.", "quantities": [{"quantity": "the threshold at 0 K of dissociative ionisation, in eV", "methods_and_checks": ["A threshold is the least energy that an electron has to bring for the parts at rest, with no barrier or resonance calculated, and a negative one means that the step gives out energy. Single points in PySCF, in a triple-zeta basis with diffuse functions (quadruple zeta for CCSD(T)), on ωB97X-D3(BJ) structures, with a shared spin–orbit shift and, unless the value is vertical, zero-point energy. A member may never have been made. Each ion has the lowest form that any start reached. Other isomers weren't searched for, and may lie lower. The check that follows covers only the members that are marked as within it. On 16 measured thresholds of dissociative ionisation (of halomethanes, three hydrides and three carbonyls), ωB97M-V is off by a mean of 0.25 eV (2.1%), which passes the limit of 3% that was set beforehand, as do its trends."], "members": [{"member": "e⁻ + IrF(CO) → IrF⁺ + CO + 2 e⁻", "ωB97M-V": 11.89, "PBE0-D3(BJ)": 12.4, "r²SCAN-D4": 12.65, "B2GP-PLYP-D3(BJ)": 12.39, "CCSD(T)": 12.14}, {"member": "e⁻ + IrF(CO)2 → IrF(CO)⁺ + CO + 2 e⁻", "note": "ωB97M-V is 0.43 eV from CCSD(T) for this value, so the main value is unsure. The spin–orbit shift, which is only rough for a transition metal's ions, is 0.34 eV for this value.", "ωB97M-V": 11.87, "PBE0-D3(BJ)": 12.42, "r²SCAN-D4": 12.61, "B2GP-PLYP-D3(BJ)": 12.61, "CCSD(T)": 12.3}, {"member": "e⁻ + IrF(CO)3 → IrF(CO)2⁺ + CO + 2 e⁻", "ωB97M-V": 10.8, "PBE0-D3(BJ)": 11.09, "r²SCAN-D4": 11.2, "B2GP-PLYP-D3(BJ)": 11.3, "CCSD(T)": 11.05}], "agreement": {"margin": 0.05, "all methods": {"on_each_member's_sign": {"agree": 3, "disagree": 0}, "on_each_pair's_order": {"agree": 2, "disagree": 0, "too_close_to_tell": 1}}, "PBE0-D3(BJ) against ωB97M-V": {"on_each_member's_sign": {"agree": 3, "disagree": 0}, "on_each_pair's_order": {"agree": 2, "disagree": 0, "too_close_to_tell": 1}, "mean_difference": 0.45, "mean_absolute_difference_as_percent_of_the_mean_size": 3.9, "mean_absolute_difference_in_changes_between_members_as_percent_of_their_mean_size": 23.9}, "r²SCAN-D4 against ωB97M-V": {"on_each_member's_sign": {"agree": 3, "disagree": 0}, "on_each_pair's_order": {"agree": 2, "disagree": 0, "too_close_to_tell": 1}, "mean_difference": 0.633, "mean_absolute_difference_as_percent_of_the_mean_size": 5.5, "mean_absolute_difference_in_changes_between_members_as_percent_of_their_mean_size": 33.0}, "B2GP-PLYP-D3(BJ) against ωB97M-V": {"on_each_member's_sign": {"agree": 3, "disagree": 0}, "on_each_pair's_order": {"agree": 2, "disagree": 0, "too_close_to_tell": 1}, "mean_difference": 0.58, "mean_absolute_difference_as_percent_of_the_mean_size": 5.0, "mean_absolute_difference_in_changes_between_members_as_percent_of_their_mean_size": 22.0}, "CCSD(T) against ωB97M-V": {"on_each_member's_sign": {"agree": 3, "disagree": 0}, "on_each_pair's_order": {"agree": 2, "disagree": 0, "too_close_to_tell": 1}, "mean_difference": 0.31, "mean_absolute_difference_as_percent_of_the_mean_size": 2.7, "mean_absolute_difference_in_changes_between_members_as_percent_of_their_mean_size": 16.5}}}, {"quantity": "the threshold at 0 K of dissociative attachment, with the electron on what remains, in eV", "methods_and_checks": ["A threshold is the least energy that an electron has to bring for the parts at rest, with no barrier or resonance calculated, and a negative one means that the step gives out energy. Single points in PySCF, in a triple-zeta basis with diffuse functions (quadruple zeta for CCSD(T)), on ωB97X-D3(BJ) structures, with a shared spin–orbit shift and, unless the value is vertical, zero-point energy. A member may never have been made. Each ion has the lowest form that any start reached. Other isomers weren't searched for, and may lie lower. Thresholds of attachment aren't checked against measurements."], "members": [{"member": "e⁻ + IrF(CO) → IrF⁻ + CO", "ωB97M-V": 0.94, "PBE0-D3(BJ)": 1.34, "r²SCAN-D4": 1.37, "B2GP-PLYP-D3(BJ)": 1.21, "CCSD(T)": 0.86}, {"member": "e⁻ + IrF(CO)2 → IrF(CO)⁻ + CO", "ωB97M-V": -0.69, "PBE0-D3(BJ)": -0.29, "r²SCAN-D4": -0.16, "B2GP-PLYP-D3(BJ)": -0.47, "CCSD(T)": -0.64}, {"member": "e⁻ + IrF(CO)3 → IrF(CO)2⁻ + CO", "ωB97M-V": -0.39, "PBE0-D3(BJ)": -0.37, "r²SCAN-D4": -0.45, "B2GP-PLYP-D3(BJ)": -0.52, "CCSD(T)": -0.52}], "agreement": {"margin": 0.05, "all methods": {"on_each_member's_sign": {"agree": 3, "disagree": 0}, "on_each_pair's_order": {"agree": 2, "disagree": 1}}, "PBE0-D3(BJ) against ωB97M-V": {"on_each_member's_sign": {"agree": 3, "disagree": 0}, "on_each_pair's_order": {"agree": 2, "disagree": 1}, "mean_difference": 0.273, "mean_absolute_difference_as_percent_of_the_mean_size": 40.6, "mean_absolute_difference_in_changes_between_members_as_percent_of_their_mean_size": 23.3}, "r²SCAN-D4 against ωB97M-V": {"on_each_member's_sign": {"agree": 3, "disagree": 0}, "on_each_pair's_order": {"agree": 2, "disagree": 1}, "mean_difference": 0.3, "mean_absolute_difference_as_percent_of_the_mean_size": 50.5, "mean_absolute_difference_in_changes_between_members_as_percent_of_their_mean_size": 36.2}, "B2GP-PLYP-D3(BJ) against ωB97M-V": {"on_each_member's_sign": {"agree": 3, "disagree": 0}, "on_each_pair's_order": {"agree": 2, "disagree": 0, "too_close_to_tell": 1}, "mean_difference": 0.12, "mean_absolute_difference_as_percent_of_the_mean_size": 30.7, "mean_absolute_difference_in_changes_between_members_as_percent_of_their_mean_size": 24.5}, "CCSD(T) against ωB97M-V": {"on_each_member's_sign": {"agree": 3, "disagree": 0}, "on_each_pair's_order": {"agree": 3, "disagree": 0}, "mean_difference": -0.0533, "mean_absolute_difference_as_percent_of_the_mean_size": 12.9, "mean_absolute_difference_in_changes_between_members_as_percent_of_their_mean_size": 11.0}}}]}